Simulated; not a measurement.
{"material": "amorphous Si₆₅N₁₈O₉C₈ at 2.671 g/cm³", "family": "covalent amorphous films", "design": {"base": "Si", "second": "N", "second_percent": 18, "third": "C", "third_percent": 8, "fourth": "O", "fourth_percent": 9, "packing": 104}, "nominal_atomic_percent": {"C": 8.0, "N": 18.0, "O": 9.0, "Si": 65.0}, "method": "One cell of this glass, which learned potentials quenched from the melt and DFT then relaxed. One cell's values scatter about the glass's. Springs hindered gas molecules from forming while it was hot, and where there is Si they also hinder any O from bonding to C or H. The density is an input. So fast a quench leaves far more dangling bonds than a real film has, and the composition may really crystallise or unmix. VASP then calculated the cells in r²SCAN+rVV10 at one k-point, without spin. A learned potential proposes how the ions follow a strain or a field, and directions in which it slides are pinned. That can leave one cell's modulus a fifth too high. The moduli are Voigt's averages, an upper bound. Neighbours are counted within 0.4 Å of the sum of their covalent radii but not across four-membered rings, and their means are over the atoms other than hydrogen. The mean bond length averages each kind of bond's median, and leaves out bonds to hydrogen. The formation energy is from the elements' crystals and molecules, with no correction. The electrons' responses are plain r²SCAN's. The spectrum is of independent electrons on a finer mesh, with the empty bands raised by HSE06's shift. The index is at 633 nm, from ε∞ in a finite field, with that spectrum's dispersion.", "check_against_measurements": {"summary": "Against measurements on deposited films, at their measured densities, this method's mean error, and its root-mean-square error in a change, were: Young's modulus 15% high and 31% (9 cases, and 4 with no value); index 31% high and 76% (10 cases, and 7 with no value); dielectric constant κ 4% low and 23% (13 cases, and 1 with no value). Over amorphous materials of all sorts, they were 1% high and 2% for 50 bond lengths, and 1% high and 13% for 53 coordination numbers. The index did no better than predicting no change. No formation energy or thermal conductivity was compared.", "properties": {"Young's modulus": {"bar": "missed, with an error in a change of 31%, against a bar of 22% and 143% for predicting no change", "least_change_taken_as_resolved": "37%"}, "dielectric constant κ": {"bar": "missed, with an error in a change of 23%, against a bar of 15% and 40% for predicting no change", "least_change_taken_as_resolved": "27%"}, "mean bond length": {"bar": "missed, with an error in a change of 2.7% among films, against a bar of 2% and 22% for predicting no change", "least_change_taken_as_resolved": "4%"}, "mean coordination number": {"bar": "missed, with an error in a change of 13% (15% among films), against a bar of 10% and 69% for predicting no change", "least_change_taken_as_resolved": "17%"}}, "failed": {"refractive index": "an error in a change of 76%, against a bar of 3.5% and 18% for predicting no change"}}, "atoms_in_the_cell": {"C": 8, "N": 18, "O": 9, "Si": 65}, "density_g_per_cm3": 2.671, "youngs_modulus_gpa": 163.013, "mean_coordination": 3.58, "mean_bond_length_angstrom": 2.027, "formation_energy_ev_per_atom": -0.509, "pressure_gpa": -0.798, "bulk_modulus_gpa": 104.57, "shear_modulus_gpa": 65.721, "failures": [], "structure_from_the_learned_potential": {"cubic_cell_side_angstrom": 11.295, "positions_angstrom": {"C": [[3.111, 10.077, 1.111], [3.759, 8.287, 9.757], [4.984, 10.33, 3.364], [5.685, 8.688, 0.776], [5.507, 5.813, 10.769], [2.607, 6.081, 3.942], [3.378, 6.972, 1.211], [2.609, 1.818, 1.045]], "N": [[8.301, 3.738, 7.5], [2.799, 4.73, 10.768], [6.556, 3.978, 4.892], [0.893, 5.403, 1.643], [3.317, 0.149, 7.256], [8.324, 5.753, 3.653], [4.577, 2.173, 3.255], [9.561, 4.048, 1.872], [1.536, 1.917, 8.37], [6.623, 6.989, 5.463], [9.166, 3.256, 4.606], [2.095, 10.94, 9.784], [10.866, 5.921, 8.405], [7.525, 1.54, 6.046], [2.431, 0.327, 3.537], [3.928, 4.428, 1.853], [4.221, 1.238, 9.659], [1.092, 6.925, 10.62]], "O": [[5.508, 6.008, 3.275], [4.985, 2.973, 0.048], [0.505, 11.137, 1.734], [1.931, 3.453, 3.333], [11.077, 5.012, 3.956], [6.889, 3.454, 2.175], [5.186, 0.424, 0.835], [9.823, 7.601, 10.363], [10.398, 5.059, 10.922]], "Si": [[9.532, 4.539, 3.557], [7.896, 3.237, 5.838], [4.104, 9.125, 4.671], [1.177, 8.702, 7.597], [3.573, 3.381, 6.107], [0.655, 9.957, 9.547], [2.847, 9.674, 10.637], [4.668, 7.456, 11.249], [4.379, 4.481, 0.17], [2.716, 4.969, 9.022], [9.759, 1.659, 3.959], [8.376, 9.973, 1.661], [11.002, 4.329, 0.957], [10.653, 1.112, 1.616], [2.426, 8.469, 1.741], [4.972, 7.389, 5.974], [5.091, 8.107, 8.272], [1.344, 2.753, 6.792], [3.249, 2.963, 2.441], [4.895, 10.175, 1.48], [7.761, 2.231, 10.486], [2.204, 7.928, 3.95], [6.724, 5.636, 4.351], [2.119, 0.181, 1.847], [7.385, 5.867, 11.069], [7.902, 5.275, 8.356], [1.276, 4.988, 3.288], [7.574, 8.4, 4.847], [9.554, 0.5, 7.321], [9.841, 10.708, 9.446], [5.72, 5.896, 8.841], [0.63, 8.514, 0.261], [10.294, 8.651, 2.169], [0.608, 4.534, 8.147], [3.259, 5.693, 5.693], [6.948, 9.654, 8.23], [0.838, 2.42, 0.361], [10.806, 6.347, 10.052], [4.211, 1.515, 0.067], [8.975, 8.538, 9.145], [10.544, 8.345, 6.258], [9.515, 6.77, 7.604], [2.289, 7.268, 9.084], [7.983, 3.895, 1.01], [6.834, 10.216, 3.618], [0.24, 2.59, 9.364], [4.601, 4.002, 8.089], [2.806, 0.795, 8.751], [7.567, 0.953, 4.356], [8.636, 9.686, 6.534], [4.13, 0.596, 3.952], [6.429, 0.748, 7.23], [2.046, 5.921, 0.474], [6.242, 2.758, 3.525], [8.532, 7.361, 2.991], [0.152, 8.944, 4.185], [3.986, 5.931, 2.666], [9.121, 2.485, 8.551], [2.703, 10.071, 6.367], [5.708, 2.08, 9.056], [1.318, 10.912, 4.734], [11.21, 1.165, 5.716], [7.313, 7.999, 0.997], [8.929, 0.382, 0.138], [4.371, 1.062, 6.2]]}}, "structure_relaxed_by_dft": {"cubic_cell_side_angstrom": 11.295, "positions_angstrom": {"C": [[3.099, 10.059, 1.079], [3.771, 8.259, 9.73], [4.98, 10.317, 3.376], [5.677, 8.715, 0.704], [5.514, 5.798, 10.75], [2.607, 6.091, 3.941], [3.376, 6.961, 1.216], [2.594, 1.82, 1.046]], "N": [[8.278, 3.755, 7.514], [2.802, 4.69, 10.795], [6.546, 3.995, 4.883], [0.889, 5.39, 1.648], [3.334, 0.114, 7.271], [8.314, 5.756, 3.65], [4.571, 2.16, 3.261], [9.557, 4.049, 1.879], [1.528, 1.884, 8.371], [6.63, 7.016, 5.448], [9.153, 3.273, 4.619], [2.113, 10.89, 9.788], [10.885, 5.926, 8.39], [7.46, 1.571, 6.023], [2.426, 0.299, 3.529], [3.948, 4.414, 1.861], [4.217, 1.188, 9.684], [1.124, 6.904, 10.612]], "O": [[5.517, 6.037, 3.252], [4.996, 2.952, 0.047], [0.493, 11.131, 1.734], [1.918, 3.453, 3.332], [11.073, 5.011, 3.965], [6.876, 3.47, 2.173], [5.177, 0.42, 0.868], [9.978, 7.679, 10.368], [10.391, 5.084, 10.933]], "Si": [[9.527, 4.552, 3.567], [7.873, 3.259, 5.848], [4.084, 9.119, 4.681], [1.173, 8.68, 7.632], [3.609, 3.383, 6.107], [0.662, 9.933, 9.606], [3.129, 9.783, 10.563], [4.666, 7.434, 11.25], [4.398, 4.466, 0.18], [2.694, 4.919, 9.048], [9.761, 1.686, 3.974], [8.355, 10.001, 1.639], [11.001, 4.323, 0.959], [10.657, 1.121, 1.616], [2.376, 8.454, 1.674], [4.961, 7.387, 5.972], [5.123, 8.089, 8.265], [1.389, 2.747, 6.802], [3.241, 2.962, 2.446], [4.896, 10.152, 1.486], [7.747, 2.26, 10.497], [2.208, 7.935, 3.916], [6.709, 5.649, 4.345], [2.113, 0.172, 1.828], [7.419, 5.855, 11.032], [7.9, 5.31, 8.36], [1.278, 4.997, 3.297], [7.6, 8.398, 4.829], [9.582, 0.519, 7.332], [9.883, 10.763, 9.448], [5.711, 5.865, 8.806], [0.525, 8.475, 0.271], [10.261, 8.678, 2.184], [0.588, 4.494, 8.16], [3.188, 5.715, 5.752], [6.953, 9.639, 8.268], [0.841, 2.414, 0.351], [10.851, 6.335, 10.036], [4.2, 1.507, 0.096], [8.996, 8.577, 9.184], [10.533, 8.4, 6.287], [9.525, 6.785, 7.62], [2.298, 7.227, 9.074], [7.984, 3.91, 1.02], [6.834, 10.22, 3.627], [0.194, 2.533, 9.351], [4.58, 3.978, 8.123], [2.794, 0.774, 8.752], [7.57, 0.963, 4.342], [8.623, 9.726, 6.535], [4.118, 0.582, 3.96], [6.436, 0.77, 7.246], [2.06, 5.898, 0.488], [6.231, 2.774, 3.523], [8.489, 7.343, 2.916], [0.147, 8.93, 4.184], [3.984, 5.925, 2.666], [9.081, 2.471, 8.538], [2.665, 10.073, 6.366], [5.692, 2.075, 9.092], [1.292, 10.913, 4.734], [11.226, 1.193, 5.718], [7.327, 8.043, 0.916], [8.917, 0.405, 0.129], [4.38, 1.042, 6.212]]}}, "run_times": ["melt and quenches on learned NEPs in LAMMPS, and an anneal on PET-MAD-S 1.6, 6 runs (100 atoms): 5,351 to 5,626 s each on 4 vCPUs (AMD EPYC).", "r²SCAN+rVV10 relaxation in VASP, 6 runs (100 atoms): 267 to 727 s each on 16 vCPUs (AMD EPYC, Intel Xeon).", "r²SCAN response to a field in VASP, 3 runs (100 atoms): 1,166 to 1,552 s each on 16 vCPUs (AMD EPYC, Intel Xeon).", "r²SCAN response to a field in VASP (again, by damped steps, as the Born charges had missed their sum rule) (100 atoms): 3,975 s on 16 vCPUs (Intel Xeon).", "r²SCAN+rVV10 force constants in VASP, 3 runs (100 atoms): 440 to 552 s each on 16 vCPUs (AMD EPYC, Intel Xeon).", "r²SCAN+rVV10 elastic constants in VASP, 6 runs (100 atoms): 774 to 1,257 s each on 16 vCPUs (AMD EPYC, Intel Xeon).", "HSE06 levels in VASP, 4 runs (100 atoms): 120 to 135 s each on 16 vCPUs (AMD EPYC).", "r²SCAN optical spectrum in VASP, 4 runs (100 atoms): 302 to 489 s each on 16 vCPUs (AMD EPYC).", "r²SCAN response to a field in VASP (again, by damped steps, as the Born charges had missed their sum rule), with no result: 11,747 s on 16 vCPUs (AMD EPYC).", "r²SCAN response to a field in VASP, with no result: 81 s on 16 vCPUs (AMD EPYC)."]}